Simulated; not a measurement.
{"formula": "La2ZnIn3", "space_group": "Fmmm", "property": "plasma frequency and Fermi velocity", "method": {"name": "r²SCAN", "program": "The DFT code and BoltzTraP2 26.3.1", "known_error": "In our tests on 28 metals, its plasma frequencies missed the measured ones by 13% in the median and were mostly too high, most of all in the magnets Fe and FeSn, at 1.7 and 2.6 times the measured."}, "notes": ["BoltzTraP2 interpolated the bands from 779 irreducible k-points. The sums over the Fermi surface are at 300 K, without spin–orbit coupling. The plasma frequency is Drude's, unscreened. All electrons are taken to have one mean free path λ, which isn't calculated. Correlations that make electrons heavier are left out."], "caution": "The crystal's structure or ground state is in some doubt; see the notes after the results.", "structure": {"cell": {"a": 8.058, "b": 9.684, "c": 16.771}, "sites": [["La", "8f", 0.25, 0.25, 0.25], ["La", "8g", 0.2506, 0, 0], ["Zn", "8i", 0, 0, 0.1672], ["In", "8i", 0, 0, 0.3285], ["In", "16m", 0, 0.2431, 0.0859]], "relaxed_in": "r²SCAN", "starting_structure": "a calculated one from the Alexandria database"}, "values": {"plasma_frequency_eV": 3.08, "rms_fermi_velocity_1e5_m_per_s": 3.99, "resistivity_times_mean_free_path_1e-16_ohm_m2": 23.1, "lowest_plasma_frequency_eV": 3.0, "highest_plasma_frequency_eV": 3.23, "resistivity_times_mean_free_path_along_best_axis_1e-16_ohm_m2": 21.5, "resistivity_times_mean_free_path_along_worst_axis_1e-16_ohm_m2": 26.6}, "ground_state": {"method": "r²SCAN", "program": "dft", "energy_above_hull_meV_per_atom": 26, "magnetic_order": "none"}, "notes_on_the_results": {"notes": ["The plasma frequency is 3.23 eV along b, 3.02 along c and 3.00 along a, with a root mean square of 3.08. On their own k-mesh, these sums have 0.62 states per eV and atom at the Fermi level.", "The resistivity times λ is 21.5 × 10⁻¹⁶ Ω m² along b, 21.8 along a and 26.6 along c, with a harmonic mean of 23.1.", "The remaining notes are on the crystal's structure and ground state.", "Another structure of this formula, one built by analogy with a form of Sr₂ZnIn₃, in space group Cm, lies 13 meV per atom below the crystal."]}, "run_times": {"this_property": ["r²SCAN single point with band energies, 7 runs (12 atoms, 189 k-points): from 22 s (bands at 54 k-points) to 83 s (bands at 779 k-points) on 16 vCPUs (Intel Xeon), summing to 5.8 min.", "BoltzTraP2, band interpolation and Boltzmann transport, 4 runs (12 atoms, 7 bands): from 4 s (54 irreducible k-points) to 7 s (779 irreducible k-points) on 4 vCPUs (AMD EPYC), summing to 22 s.", "Together these used 95 vCPU-minutes."]}}